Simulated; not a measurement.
{"formula": "La4Zn3O9", "space_group": "Pnma", "property": "refractive index and optical absorption", "method": {"name": "r²SCAN by independent particles, moved to HSE06's gap, without excitons, local fields, phonons or spin–orbit coupling", "program": "dft", "known_error": "In our tests on 54 crystals with direct gaps over 1.2 eV, it missed the refractive index measured below the gap by 3% on average, while Abbe numbers were about a quarter too high, and absorption near the edge was often only half the measured."}, "notes": ["r²SCAN misplaces the f levels of La, so the transitions from or to them are unreliable.", "The onsets share the error of HSE06's gap. In our tests on 31 oxides and halides of Zn, Cd, Ga, In, Ge, Sn or Sb, HSE06's gap was nearly always narrower than the measured one, by 0.55 eV on average.", "The remaining notes are on the crystal's structure and ground state.", "The gap of an oxide of Zn, Cd, In or tetravalent Sn in r²SCAN is often half the real one."], "structure": {"cell": {"a": 5.508, "b": 28.379, "c": 5.695}, "sites": [["La", "8d", 0.2329, 0.1729, 0.0165], ["La", "8d", 0.2552, 0.0497, 0.9864], ["Zn", "4c", 0.2088, 0.25, 0.5556], ["Zn", "8d", 0.2476, 0.1101, 0.501], ["O", "4c", 0.3462, 0.25, 0.884], ["O", "8d", 0.0165, 0.6192, 0.2655], ["O", "8d", -0.0059, 0.6026, 0.7594], ["O", "8d", 0.2119, 0.6898, 0.9209], ["O", "8d", 0.2586, 0.5303, 0.0702]], "relaxed_in": "r²SCAN", "starting_structure": "a calculated one from the Materials Project"}, "values": {"refractive_index_at_long_wavelengths": 2.04, "electronic_permittivity": 4.17, "refractive_index_at_589_nm": 2.08, "refractive_index_at_589_nm_by_polarisation": {"along a": 2.05, "along b": 2.12, "along c": 2.09}, "birefringence_at_long_wavelengths": 0.065, "birefringence_at_589_nm": 0.069, "abbe_number": 36, "onset_of_direct_absorption_at_1_per_μm_eV": 4.62, "onset_above_band_gap_eV": 1.18, "onset_of_direct_absorption_at_10_per_μm_eV": 5.59, "direct_absorption_at_589_nm_per_μm": 0, "efficiency_of_an_ideal_solar_cell_0.5_μm_thick_by_direct_absorption_percent": 0.1}, "ground_state": {"method": "r²SCAN", "program": "dft", "energy_above_hull_meV_per_atom": 55, "magnetic_order": "none"}, "notes_on_the_results": {"notes": ["Every transition is moved up by 1.16 eV, which makes the least direct gap 3.43 eV, as in HSE06. That is also its band gap.", "The transition across r²SCAN's least direct gap, at Γ, is forbidden or nearly so: its Kane energy 2|p|²/m is under 0.01 eV. The first transition at that point whose mean Kane energy is 1 eV or more lies 2.04 eV higher.", "Direct absorption that is under 1 per μm, but can still matter in a thick piece, begins at the least direct gap of 3.43 eV.", "Some polarisation reaches 1 per μm at 4.53 eV, and at 5.32 eV all of them do, a spread of 0.79 eV. By axis, it is first reached at 4.53 eV along a, 5.32 eV along b and 4.59 eV along c. In between, the strongest absorption falls back to 2.0 per μm, at 5.08 eV.", "Up to 10 eV, the mean ε₂, smoothed by 0.1 eV, has a peak of 5.7 at 7.6 eV."]}, "run_times": {"this_property": ["HSE06 single point with band energies (64 atoms, 12 k-points, bands at 1 k-point): 44 s on 32 vCPUs (AMD EPYC).", "r²SCAN single point with independent-particle optics (64 atoms, 25 k-points, 650 bands, k·p interpolation between the k-points): 4.1 min on 16 vCPUs (Intel Xeon).", "r²SCAN single point with independent-particle optics (64 atoms, 25 k-points, 1 k-point for the optics, 282 empty bands): 1.7 min on 16 vCPUs (Intel Xeon).", "Together these used 1.9 vCPU-hours."]}}